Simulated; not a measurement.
{"formula": "Sc2GaGe", "space_group": "P2_1/m", "property": "relaxed structure and formation energy", "method": {"name": "r²SCAN", "program": "dft", "known_error": "On alloys and other crystals with few anions or none in our tests, it missed measured formation enthalpies by 0.05 eV per atom and volumes by 1.5% on average. Its competing phases and elements may have used any of our builds. Put on one zero, their energies agreed within 0.13 meV per atom in nine of ten, but about one magnetic run in fifty ended in another state."}, "notes": ["A learned potential took the relaxation's first steps, and DFT finished it. No distortion of lower symmetry was looked for, except any that an order of spins or orbitals brings, so the crystal may be unstable against one.", "The hull is built from a list of measured and predicted phases of these elements, in the same method. Most of those were relaxed by a learned potential and then loosely by DFT, which in a few left the potential's cell as it was.", "In our tests the cohesive energies of 22 transition metals missed by 0.4 eV per atom on average, and a compound carries its elements' errors in proportion.", "The states at the Fermi level are averaged over about 0.1 eV.", "A label such as Sc1 counts that element's sites, in the structure's order.", "The formation energy is relative to hcp Sc (ferromagnetic in r²SCAN, unlike the real metal; the moments lower that metal by about 40 meV per Sc atom), α-Ga and diamond Ge.", "Our list of phases has no other structure of this formula, so none was compared."], "values": {"formation_energy_eV_per_atom": -0.824, "energy_above_hull_meV_per_atom": 3, "cohesive_energy_eV_per_atom": 4.52, "band_gap_eV": 0.0, "states_at_fermi_level_per_eV_per_atom": 0.62, "unenhanced_sommerfeld_coefficient_mJ_per_K2_per_mol_of_atoms": 1.47, "density_g_per_cm3": 4.96, "volume_Å3_per_atom": 19.45, "magnetic_order": "none", "dimensions_of_bonding": 3, "is_polar": false, "nearest_neighbours_Å": {"Ga–Ge": 2.55, "Sc–Ga": 2.8, "Sc–Ge": 2.81}, "neighbours": {"Sc1": "4 Ga (1 at 2.80, 2 at 2.84 and 1 at 3.01 Å), 3 Ge (2 at 2.82 and 1 at 3.03 Å) and 6 Sc (2 at 3.35, 2 at 3.59 and 2 at 3.63 Å)", "Sc2": "4 Ge (2 at 2.81, 1 at 2.82 and 1 at 3.02 Å), 3 Ga (2 at 2.84 and 1 at 3.02 Å) and 6 Sc (2 at 3.37, 2 at 3.56 and 2 at 3.59 Å)", "Ga": "2 Ge at 2.55 Å and 7 Sc at 2.80 to 3.02 Å", "Ge": "2 Ga at 2.55 Å (96° apart) and 7 Sc at 2.81 to 3.03 Å"}, "shortest_distances_of_other_pairs_Å": {"Ga–Ga": 3.8, "Ge–Ge": 3.8}, "lowest_mixture_of_other_formulas": [{"formula": "Sc11Ga2Ge8", "space_group": "I4/mmm", "share_of_atoms": 0.656, "formation_energy_eV_per_atom": -0.907, "structure_is_by_analogy": true}, {"formula": "ScGa", "space_group": "Cmcm", "share_of_atoms": 0.219, "formation_energy_eV_per_atom": -0.683, "structure_is_from": "the Materials Project"}, {"formula": "Sc3Ga5", "space_group": "Pnma", "share_of_atoms": 0.125, "formation_energy_eV_per_atom": -0.655, "structure_is_from": "the Materials Project"}], "energy_above_that_mixture_meV_per_atom": 3}, "structure": {"cell": {"a": 5.44, "b": 3.797, "c": 7.906, "beta": 107.73}, "sites": [["Sc", "2e", 0.2021, 0.25, 0.4285], ["Sc", "2e", 0.7091, 0.25, 0.9333], ["Ga", "2e", 0.6215, 0.25, 0.2929], ["Ge", "2e", 0.1267, 0.25, 0.7927]], "relaxed_in": "r²SCAN", "before_relaxation": {"source": "a calculated one from the Alexandria database", "space_group": "P2_1/m", "cell": {"a": 5.469, "b": 3.822, "c": 7.924, "beta": 107.98}, "sites": [["Sc", "2e", 0.2017, 0.25, 0.4281], ["Sc", "2e", 0.7099, 0.25, 0.9333], ["Ga", "2e", 0.6194, 0.25, 0.2935], ["Ge", "2e", 0.1259, 0.25, 0.7929]]}}, "notes_on_the_results": {"notes": ["The relaxed crystal is itself among the listed phases, one from OQMD.", "No lower state came from starting with parallel or opposed spins."]}, "run_times": {"relaxation_and_ground_state": ["The learned potential PET-MAD, first guess at the structure, which DFT may not use (8 atoms): 12 s on 4 vCPUs (AMD EPYC).", "r²SCAN single point, 4 runs (8 atoms): from 14 s (240 k-points, light settings) to 18 s (60 k-points, spin-polarised) on 4 vCPUs (AMD EPYC), summing to 60 s.", "r²SCAN single point, 9 runs: from 10 s (8 atoms, 240 k-points, spin-polarised, light settings) to 19 s (16 atoms, 120 k-points, spin-polarised, light settings) on 16 vCPUs (AMD EPYC), summing to 1.9 min.", "r²SCAN relaxation, 2 runs (8 atoms): 12 s (240 k-points, 5 steps) and 15 s (560 k-points, 4 steps) on 16 vCPUs (AMD EPYC).", "r²SCAN single point with band energies (8 atoms, 288 k-points, bands at 391 k-points): 11 s on 16 vCPUs (AMD EPYC).", "Together these used 45 vCPU-minutes."]}}